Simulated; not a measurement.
{"formula": "Cs2Al2As2O7", "space_group": "Imm2", "property": "dielectric response", "method": {"name": "r²SCAN perturbation theory, at 0 K", "program": "dft", "known_error": "In our tests against measurements, in r²SCAN, electronic permittivities of main-group and closed-shell compounds were typically 4% too high (65 crystals), and static ones under 20 were 4% off (85, mostly measured at room temperature)."}, "notes": ["The indices and the reflectance, at normal incidence, hold well below the gap and above the vibrations, and the polarisability is by Clausius and Mossotti's relation. A single permittivity is a mean over directions, and the single index and the reflectance follow from the mean electronic permittivity. The principal indices are listed lowest first, and the birefringence is their spread.", "Tensors have x along a and y in the plane of a and b, and a Born tensor is that of the atom at its site's listed position, with a row for each direction of the field. An element's sites are numbered in the structure's order.", "The listed frequencies are harmonic, at Γ and transverse, with each degenerate set given once. Stability away from Γ wasn't calculated.", "The static permittivity is for a cell that keeps its shape, so it leaves out any part from a piezoelectric strain.", "The remaining notes are on the crystal's structure and ground state.", "The gap in r²SCAN is typically 20 to 30% too narrow, by our tests."], "caution": "Some of these results are doubtful; see the notes after them.", "structure": {"cell": {"a": 5.485, "b": 10.058, "c": 8.894}, "sites": [["Cs", "2a", 0, 0, 0], ["Cs", "2b", 0, 0.5, 0.1463], ["Al", "4d", 0, 0.162, 0.406], ["As", "4d", 0, 0.2984, 0.7269], ["O", "2a", 0, 0, 0.3429], ["O", "4d", 0, 0.1608, 0.6049], ["O", "8e", 0.2433, 0.2464, 0.8437]], "relaxed_in": "r²SCAN", "starting_structure": "a calculated one from the Materials Project"}, "values": {"static_permittivity": 6.68, "electronic_permittivity": 2.79, "ionic_permittivity": 3.88, "refractive_index": 1.67, "principal_refractive_indices": [1.643, 1.679, 1.691], "birefringence": 0.048, "reflectance_below_the_gap": 0.063, "electronic_polarisability_Å3_per_formula_unit": 21.9, "static_permittivity_tensor": [[7.66, 0, 0], [0, 5.6, 0], [0, 0, 6.77]], "electronic_permittivity_tensor": [[2.86, 0, 0], [0, 2.7, 0], [0, 0, 2.82]], "born_charges_e": [{"site": "Cs1", "mean": 1.32, "tensor": [[1.07, 0, 0], [0, 1.45, 0], [0, 0, 1.45]]}, {"site": "Cs2", "mean": 1.34, "tensor": [[1.55, 0, 0], [0, 1.43, 0], [0, 0, 1.06]]}, {"site": "Al", "mean": 2.78, "tensor": [[3.02, 0, 0], [0, 2.41, 0.32], [0, -0.38, 2.92]]}, {"site": "As", "mean": 2.22, "tensor": [[2.55, 0, 0], [0, 1.78, 0.35], [0, 0.38, 2.32]]}, {"site": "O1", "mean": -1.9, "tensor": [[-1.54, 0, 0], [0, -2.44, 0], [0, 0, -1.71]]}, {"site": "O2", "mean": -1.79, "tensor": [[-1.16, 0, 0], [0, -1.84, -0.72], [0, -0.96, -2.38]]}, {"site": "O3", "mean": -1.8, "tensor": [[-2.47, 0.12, -0.95], [-0.12, -1.29, 0.06], [-0.8, 0.16, -1.63]]}], "infrared_active_frequencies_cm-1": [22, 52, 53, 54, 75, 77, 81, 120, 122, 140, 199, 245, 279, 288, 296, 335, 355, 374, 503, 509, 546, 597, 602, 657, 736, 754, 796, 875, 878, 940], "permittivity_that_each_adds": [0.21, 0.37, 0.06, 0.25, 0.41, 0.6, 0.39, 0.05, 0.17, 0.01, 0.01, 0.0, 0.01, 0.03, 0.03, 0.0, 0.24, 0.29, 0.0, 0.0, 0.0, 0.0, 0.14, 0.05, 0.28, 0.21, 0.04, 0.0, 0.0, 0.04], "other_optical_frequencies_cm-1": [37, 171, 268, 305, 554, 734], "highest_polar_longitudinal_frequency_cm-1": 965}, "ground_state": {"method": "r²SCAN", "program": "dft", "energy_above_hull_meV_per_atom": 0, "magnetic_order": "none"}, "notes_on_the_results": {"notes": ["Of the 3.88 that the ions add to the mean permittivity, 0.60 comes from the vibration at 77 cm⁻¹ (kinetic energy 51% Cs, 26% As and 17% O), 0.41 from that at 75 cm⁻¹ (70% Cs, 15% As and 11% O) and 0.39 from that at 81 cm⁻¹ (59% Cs, 26% O and 12% As). The lowest vibration that adds 0.1 or more is at 22 cm⁻¹ (79% O and 20% Cs), and adds 0.21. The polar vibrations' mean frequency, weighted by what each adds and taken over inverse squares, is 65 cm⁻¹.", "The lowest optical vibration's kinetic energy is 79% O and 20% Cs, and the highest one's 79% O and 21% Al.", "The lowest vibration at Γ, at 22 cm⁻¹, is too near zero to tell whether the crystal would distort."]}, "run_times": {"this_property": ["r²SCAN DFPT Γ-point phonons, permittivity and Born charges with their ground state (13 atoms, 45 k-points, further k-points of its own for the field's response): 32 s on 16 vCPUs (AMD EPYC)."]}}